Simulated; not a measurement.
{"formula": "LiVSeS", "space_group": "P6_3mc", "property": "refractive index and optical absorption", "method": {"name": "r²SCAN by independent particles, moved to HSE06's gap, without excitons, local fields, phonons or spin–orbit coupling", "program": "dft", "known_error": "We have no test on magnets, and in our tests on 54 other crystals with direct gaps over 1.2 eV, it missed the refractive index measured below the gap by 3% on average."}, "notes": ["HSE06 can open a false gap in a magnetic chalcogenide, pnictide or intermetallic compound of V, Cr, Fe, Co or Ni that is really a metal, or make a real gap far too wide: in one of our tests three times the measured one.", "The onsets share the error of HSE06's gap. In our tests on 44 magnetic insulators of 3d metals, HSE06 missed the measured gap, mostly an edge of absorption, by 0.7 eV on average, and was usually too wide.", "The remaining notes are on the crystal's structure and ground state.", "r²SCAN can choose the wrong magnetic order, or give one to a crystal that really has none."], "caution": "Some of these results are doubtful; see the notes after them.", "values": {"refractive_index_at_long_wavelengths": 3.27, "electronic_permittivity": 10.8, "refractive_index_at_589_nm": 3.11, "refractive_index_at_589_nm_by_polarisation": {"across c": 3.04, "along c": 2.93}, "birefringence_at_long_wavelengths": 0.929, "birefringence_at_589_nm": 0.421, "abbe_number": null, "onset_of_direct_absorption_at_1_per_μm_eV": 1.56, "onset_above_band_gap_eV": 0.18, "onset_of_direct_absorption_at_10_per_μm_eV": 1.58, "direct_absorption_at_589_nm_per_μm": 36, "efficiency_of_an_ideal_solar_cell_0.5_μm_thick_by_direct_absorption_percent": 26.8}, "structure": {"cell": {"a": 3.407, "c": 13.024}, "sites": [["Li", "2a", 0, 0, 0], ["V", "2a", 0, 0, 0.2337], ["Se", "2b", "1/3", "2/3", 0.3561], ["S", "2b", "1/3", "2/3", 0.1233]], "relaxed_in": "r²SCAN", "starting_structure": "a calculated one from the Open Quantum Materials Database"}, "ground_state": {"method": "r²SCAN", "program": "dft", "energy_above_hull_meV_per_atom": 55, "magnetic_order": "antiferromagnetic"}, "notes_on_the_results": {"notes": ["Every transition is moved up by 1.09 eV, which makes the least direct gap 1.56 eV, as in HSE06. The band gap in HSE06 is 1.39 eV, and without phonons nothing is absorbed between the two.", "The transition across r²SCAN's least direct gap is weak: its Kane energy 2|p|²/m is 0.27 eV, as a mean over polarisations (0.41 across c and 0.00 along c). That is summed over the 2 transitions within about 0.03 eV of the lowest. The first transition at that point whose mean Kane energy is 1 eV or more lies 2.39 eV higher. But absorption is strong just above that gap, so the transition across the least direct gap doesn't describe the edge.", "Some polarisation reaches 1 per μm at 1.56 eV, and at 1.79 eV all of them do, a spread of 0.23 eV. By axis, it is first reached at 1.56 eV across c and 1.79 eV along c.", "Up to 9 eV, the mean ε₂, smoothed by 0.1 eV, has 5 peaks, of which the lowest in energy and the most prominent are 10 at 2.0 eV, 9.9 at 3.0 eV, 11 at 4.4 eV and 11 at 5.3 eV.", "Light of 589 nm lies above the direct gap, so the index there is the real part of a complex one, which we haven't tested and which can change fast with the wavelength. The mean index doesn't rise from 656 nm to 486, where it is 3.62 and 2.74, so it has no Abbe number.", "The mean indices, the absorption, its onsets and the efficiency are from n and k averaged over the three principal polarisations, whose permittivities are the eigenvalues of the complex tensor. The electronic permittivity is the mean of those eigenvalues in the static limit, and so needn't be the mean index squared. At 589 nm the three polarisations have indices of 2.93, 3.04 and 3.35, and coefficients 4πk/λ of 5.0, 22 and 81 per μm. The calculated state has less symmetry than the space group, so the principal polarisations aren't those that the space group singles out, and this spectrum is that of one domain. A figure across c is from ε averaged over that plane. The onsets that are given for single polarisations are for linear ones, which needn't be these. Where the polarisations differ much, a real film or powder can be far from their mean, depending on its grains' size and orientation. Strong transitions at lower photon energies push at least one polarisation's ε₁ near or below zero there. Local fields and those transitions' lifetimes would move and weaken that resonance, so the values at this wavelength are only rough.", "Sunlight (AM1.5G) offers 33.4 mA/cm² above the band gap of 1.39 eV, of which a film 500 nm thick on a mirror, with no reflection at its front, absorbs 26.8 by direct transitions. With only the radiative loss of a perfect absorber with that gap, a film's efficiency would be 26.8%. That is as uncertain as the absorption near the edge.", "The shift exceeds the gap that it corrects, so the strength of the absorption near the edge is uncertain. Where that absorption is strong, the index is uncertain too, even at long wavelengths. In a magnet one shift for all transitions is crude, and those within an ion's own shell, which colour many such crystals, are missing. Its magnetic order, with its orbitals, has less symmetry than the given structure, and so adds to any difference between polarisations. Domains, or warmth, would average that part out.", "The order of its spins splits polarisations that the given structure makes alike, so the spread of the onsets is unsure, and the birefringence may owe something to that order.", "The remaining notes are on the crystal's structure and ground state.", "A non-collinear magnetic order, of which none was calculated, is likely to be lower.", "In its magnetic order, a distortion shifts atoms by up to 0.01 Å, which is averaged out in the structure that is given.", "Without a U, the gap in r²SCAN of a compound with moments on an open d shell can be several times too narrow."]}, "run_times": {"this_property": ["HSE06 single point with band energies (32 atoms, 18 k-points, bands at 9 k-points, spin-polarised): 2.5 min on 32 vCPUs (Intel Xeon).", "r²SCAN single point with independent-particle optics (32 atoms, 108 k-points, 299 bands, k·p interpolation between the k-points, spin-polarised): 3.7 min on 16 vCPUs (Intel Xeon).", "r²SCAN single point with independent-particle optics (32 atoms, 108 k-points, 1 k-point for the optics, 78 empty bands, spin-polarised): 2.6 min on 16 vCPUs (Intel Xeon).", "Together these used 3.0 vCPU-hours."]}}